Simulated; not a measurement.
{"material": "amorphous Al₀.₆B₀.₄O₁.₅ on SiGe", "family": "amorphous insulators on silicon, germanium and other cubic channels", "design": {"channel": "SiGe", "host": "Al", "guest": "B", "share": 0.4, "nitrogen": 0}, "what": "one periodic stack of amorphous Al₀.₆B₀.₄O₁.₅ and SiGe(001), with two interfaces", "formula": "Al36B24Ge44O106Si44", "method": "A stack is periodic, with two abrupt interfaces on SiGe(001), and has no native oxide, interlayer, hydrogen or fixed charge. The insulator has just enough extra anions to take the electrons of the faces' cut bonds. The channel is an unstrained, ordered cell of eight atoms, and not a random alloy. The insulator was melted and quenched between the faces by the learned potential PET-MAD, with every mass set to 25 u, under restraints that keep the channel whole, its back bonds free of anions, the anions apart and the film unpolarised. Then r²SCAN relaxed it for up to about eight steps at one k-point, with the channel's inner planes held, and lined up the two sides by the potentials at their atoms. The insulator's edges are medians over 6 cells of the glass alone, which PET-MAD quenched and r²SCAN relaxed. They are from PBE0 with 1/ε∞ of exact exchange, in one snapshot of PET-MAD's zero-point and 300 K vibrations. The channel's edges are HSE06's at r²SCAN's lattice, with the valence edge raised as spin–orbit coupling raises r²SCAN's. The code is our DFT code, but for the channel's lattice and spin–orbit shift and the glass's ε∞, which are VASP's.", "check_against_measurements": {"summary": "This method failed its check, against internal photoemission from one group on 12 channels and photoemission from seven groups on silicon. Between channels, a change in the insulator's conduction edge over the channel's valence edge was 0.68 eV off (root mean square), where 0.5 was allowed and predicting no change gives 0.70. A change of insulator was 0.69 eV off for electrons, against 0.64, and 0.87 for holes, against 0.92. Without silica, both were about twice as far off as predicting no change. Against internal photoemission, the conduction edges of insulators other than silica lay 0.5 eV too low on silicon, on average, and 0.5 eV too high on germanium. Barriers for holes were 0.7 eV too high on average, and Al₂O₃'s and HfO₂'s on silicon 0.9 to 2.3 eV too high. Nine of the alloy channels weren't compared, SiGe among them. The channel's gap, which the barrier for electrons subtracts, is unchecked, as are the density, the permittivity and the bonds.", "properties": {}}, "caveats": ["The potential feels no long-range field, and it sets where the ions near the interface end up, and so the interface's dipole. Melting eight pairs again in r²SCAN moved their mean barriers by up to 0.7 eV, and the standard errors leave that out.", "A stack has a gap if r²SCAN gives it over 0.3 eV at its one k-point. The others are averaged in, and the mean is unsound if they are the majority.", "By our own rule, a cell is partly crystallised if its cations' strongest Bragg peak is over half a perfect crystal's. Glassy ones have 0.15 to 0.4 of it, and some lie between.", "The hybrid's gaps of these glasses can miss those of real films by about 2 eV either way. Silica's is 9.9 eV against a measured 8.9 (Afanas'ev and Stesmans, 2000)."], "this_stack": {"electron_barrier_ev": 1.881, "hole_barrier_ev": 5.562, "r2scan_gap_at_one_k_point_ev": 0.5}, "mean_of_all_stacks": {"electron_barrier_ev": 2.544, "hole_barrier_ev": 4.9, "percent_with_a_gap": 90.0}, "partly_crystallised": false, "strongest_bragg_peak_of_the_cations": 0.203, "mean_atom_of_the_channel_faces": {"bonds_to_insulator_anions": 2.0, "bonds_to_insulator_cations": 0.0, "bonds_along_the_face": 0.0, "share_with_under_four_bonds": 0.062}, "largest_force_left_ev_angstrom": 0.058, "quench_ps": 13.8, "structure_from_learned_potential": {"lattice_angstrom": [[11.106, 0.0, 0.0], [0.0, 11.106, 0.0], [0.0, 0.0, 33.059]], "sites_fractional": [["Si", 0.9848, 0.9256, 0.4399], ["Ge", 0.2665, 0.2726, 0.4271], ["Si", 0.0382, 0.525, 0.4212], ["Ge", 0.2355, 0.7361, 0.4126], ["Si", 0.5224, 0.0277, 0.4169], ["Ge", 0.748, 0.2292, 0.4236], ["Si", 0.4886, 0.4808, 0.4231], ["Ge", 0.7707, 0.7693, 0.4094], ["Si", 0.1288, 0.3775, 0.3787], ["Ge", 0.3762, 0.1369, 0.3789], ["Si", 0.1092, 0.8863, 0.3794], ["Ge", 0.3888, 0.6203, 0.377], ["Si", 0.6306, 0.377, 0.381], ["Ge", 0.8999, 0.1158, 0.3813], ["Si", 0.6175, 0.8803, 0.3751], ["Ge", 0.9001, 0.628, 0.3756], ["Si", 0.0061, 0.2522, 0.3373], ["Ge", 0.2468, 0.0057, 0.3384], ["Si", 0.0099, 0.7569, 0.3337], ["Ge", 0.2506, 0.5019, 0.3361], ["Si", 0.5085, 0.2546, 0.3367], ["Ge", 0.753, 0.0082, 0.337], ["Si", 0.5035, 0.7499, 0.3351], ["Ge", 0.7532, 0.5044, 0.3382], ["Si", 0.1223, 0.125, 0.294], ["Ge", 0.3778, 0.375, 0.294], ["Si", 0.1223, 0.625, 0.294], ["Ge", 0.3778, 0.875, 0.294], ["Si", 0.6223, 0.125, 0.294], ["Ge", 0.8778, 0.375, 0.294], ["Si", 0.6223, 0.625, 0.294], ["Ge", 0.8778, 0.875, 0.294], ["Si", 0.0027, 0.0, 0.252], ["Ge", 0.2472, 0.25, 0.252], ["Si", 0.0027, 0.5, 0.252], ["Ge", 0.2472, 0.75, 0.252], ["Si", 0.5027, 0.0, 0.252], ["Ge", 0.7472, 0.25, 0.252], ["Si", 0.5027, 0.5, 0.252], ["Ge", 0.7472, 0.75, 0.252], ["Si", 0.1223, 0.375, 0.21], ["Ge", 0.3778, 0.125, 0.21], ["Si", 0.1223, 0.875, 0.21], ["Ge", 0.3778, 0.625, 0.21], ["Si", 0.6223, 0.375, 0.21], ["Ge", 0.8778, 0.125, 0.21], ["Si", 0.6223, 0.875, 0.21], ["Ge", 0.8778, 0.625, 0.21], ["Si", 0.0027, 0.25, 0.168], ["Ge", 0.2472, 0.0, 0.168], ["Si", 0.0027, 0.75, 0.168], ["Ge", 0.2472, 0.5, 0.168], ["Si", 0.5027, 0.25, 0.168], ["Ge", 0.7472, 0.0, 0.168], ["Si", 0.5027, 0.75, 0.168], ["Ge", 0.7472, 0.5, 0.168], ["Si", 0.1223, 0.125, 0.126], ["Ge", 0.3778, 0.375, 0.126], ["Si", 0.1223, 0.625, 0.126], ["Ge", 0.3778, 0.875, 0.126], ["Si", 0.6223, 0.125, 0.126], ["Ge", 0.8778, 0.375, 0.126], ["Si", 0.6223, 0.625, 0.126], ["Ge", 0.8778, 0.875, 0.126], ["Si", 0.0022, 0.9971, 0.0855], ["Ge", 0.2534, 0.2489, 0.0827], ["Si", 0.0024, 0.5033, 0.0846], ["Ge", 0.249, 0.7545, 0.0831], ["Si", 0.5017, 0.0002, 0.0815], ["Ge", 0.7489, 0.248, 0.0849], ["Si", 0.5002, 0.5025, 0.0842], ["Ge", 0.7488, 0.7546, 0.0815], ["Si", 0.1295, 0.3854, 0.0445], ["Ge", 0.3784, 0.1229, 0.0373], ["Si", 0.123, 0.8839, 0.042], ["Ge", 0.3872, 0.6369, 0.0415], ["Si", 0.6225, 0.3735, 0.0451], ["Ge", 0.8769, 0.1181, 0.0446], ["Si", 0.6283, 0.8858, 0.0373], ["Ge", 0.8897, 0.6333, 0.041], ["Si", 0.0132, 0.2428, 0.0115], ["Ge", 0.2114, 0.0324, 0.9942], ["Si", 0.0234, 0.7504, 0.9989], ["Ge", 0.2311, 0.5388, 0.0019], ["Si", 0.5206, 0.2421, 0.0011], ["Ge", 0.7349, 0.0378, 0.9909], ["Si", 0.5342, 0.7354, 0.999], ["Ge", 0.7398, 0.5134, 0.0049], ["O", 0.9083, 0.1516, 0.5374], ["O", 0.78, 0.3248, 0.557], ["O", 0.1502, 0.613, 0.4337], ["O", 0.9911, 0.3234, 0.7728], ["O", 0.0509, 0.4524, 0.9348], ["B", 0.9398, 0.2951, 0.8653], ["O", 0.2152, 0.9885, 0.9439], ["O", 0.97, 0.9016, 0.7203], ["O", 0.7447, 0.5451, 0.876], ["O", 0.1081, 0.1577, 0.9873], ["B", 0.8098, 0.5878, 0.7891], ["O", 0.213, 0.3692, 0.7454], ["O", 0.1881, 0.3988, 0.6041], ["B", 0.7244, 0.4348, 0.5432], ["Al", 0.755, 0.6941, 0.8636], ["O", 0.7582, 0.5276, 0.7561], ["O", 0.9521, 0.0047, 0.6254], ["O", 0.4814, 0.9934, 0.4625], ["O", 0.9195, 0.5656, 0.8026], ["B", 0.2318, 0.9137, 0.6539], ["O", 0.1715, 0.9053, 0.865], ["Al", 0.0296, 0.0635, 0.5185], ["O", 0.0123, 0.3859, 0.8552], ["O", 0.6228, 0.1535, 0.981], ["Al", 0.8348, 0.1143, 0.891], ["Al", 0.5058, 0.7556, 0.5304], ["O", 0.4459, 0.3272, 0.9713], ["O", 0.0348, 0.8114, 0.4647], ["O", 0.4974, 0.565, 0.7758], ["B", 0.2698, 0.1675, 0.5275], ["B", 0.1626, 0.9111, 0.8275], ["B", 0.8684, 0.8446, 0.7119], ["O", 0.7823, 0.3532, 0.7024], ["Al", 0.0326, 0.9724, 0.7604], ["B", 0.3193, 0.79, 0.4952], ["O", 0.8516, 0.7922, 0.8858], ["B", 0.8097, 0.9747, 0.8139], ["O", 0.2462, 0.5814, 0.6903], ["O", 0.5447, 0.5502, 0.4621], ["O", 0.633, 0.1179, 0.4212], ["O", 0.3038, 0.8087, 0.4552], ["B", 0.7401, 0.5564, 0.6323], ["O", 0.6704, 0.1756, 0.8852], ["B", 0.6713, 0.2211, 0.7746], ["B", 0.3574, 0.0978, 0.6301], ["Al", 0.3331, 0.3341, 0.5877], ["B", 0.5935, 0.7952, 0.6105], ["O", 0.3084, 0.3797, 0.894], ["Al", 0.8087, 0.9248, 0.6271], ["O", 0.1281, 0.6555, 0.9864], ["O", 0.5244, 0.951, 0.8553], ["O", 0.0313, 0.9177, 0.5445], ["Al", 0.9379, 0.2884, 0.5632], ["O", 0.7917, 0.2007, 0.7548], ["Al", 0.9148, 0.3884, 0.9416], ["O", 0.2062, 0.1518, 0.8728], ["O", 0.4703, 0.0916, 0.6152], ["O", 0.9946, 0.6487, 0.5312], ["O", 0.9135, 0.7938, 0.6068], ["O", 0.7985, 0.864, 0.6768], ["O", 0.8935, 0.2728, 0.9039], ["O", 0.9101, 0.3109, 0.9865], ["O", 0.123, 0.3124, 0.6825], ["Al", 0.6601, 0.4834, 0.9125], ["O", 0.6019, 0.7579, 0.8736], ["O", 0.6458, 0.1046, 0.5483], ["O", 0.7715, 0.013, 0.8514], ["B", 0.5708, 0.4459, 0.596], ["O", 0.2345, 0.5634, 0.5543], ["B", 0.1873, 0.6195, 0.7892], ["Al", 0.3157, 0.2539, 0.8606], ["B", 0.6284, 0.642, 0.4681], ["O", 0.7478, 0.0907, 0.6286], ["O", 0.6103, 0.4566, 0.5566], ["Al", 0.1391, 0.2744, 0.6315], ["Al", 0.1023, 0.5152, 0.5774], ["O", 0.289, 0.3189, 0.8117], ["O", 0.1865, 0.5964, 0.8765], ["O", 0.4009, 0.8785, 0.5149], ["O", 0.5451, 0.5033, 0.7033], ["Al", 0.9339, 0.5194, 0.5097], ["O", 0.737, 0.911, 0.7906], ["Al", 0.1473, 0.47, 0.7011], ["Al", 0.1839, 0.4782, 0.9114], ["O", 0.022, 0.6062, 0.6112], ["O", 0.2764, 0.672, 0.8156], ["O", 0.6358, 0.1333, 0.7986], ["B", 0.2708, 0.6525, 0.5323], ["Al", 0.4789, 0.6309, 0.7201], ["Al", 0.8917, 0.1445, 0.6412], ["O", 0.8078, 0.6072, 0.6024], ["B", 0.2755, 0.6581, 0.8607], ["O", 0.1648, 0.4968, 0.7995], ["O", 0.5656, 0.3553, 0.9044], ["O", 0.5191, 0.7584, 0.5812], ["O", 0.4733, 0.2002, 0.8646], ["Al", 0.2282, 0.7192, 0.7145], ["O", 0.5953, 0.7419, 0.7272], ["Al", 0.0102, 0.4441, 0.8067], ["B", 0.5518, 0.8393, 0.8453], ["O", 0.9003, 0.1778, 0.6931], ["Al", 0.1431, 0.035, 0.8994], ["O", 0.7808, 0.5048, 0.517], ["O", 0.7415, 0.6761, 0.8079], ["Al", 0.8462, 0.4948, 0.7098], ["B", 0.9181, 0.6671, 0.6059], ["Al", 0.7513, 0.189, 0.5241], ["Al", 0.0382, 0.8983, 0.5983], ["Al", 0.6098, 0.0773, 0.8461], ["B", 0.569, 0.2468, 0.8861], ["Al", 0.4212, 0.6944, 0.7905], ["O", 0.9876, 0.2463, 0.6134], ["O", 0.0071, 0.4201, 0.5471], ["O", 0.5323, 0.7956, 0.8059], ["O", 0.2902, 0.5098, 0.9524], ["O", 0.3322, 0.08, 0.5056], ["O", 0.7887, 0.012, 0.939], ["Al", 0.0896, 0.2651, 0.7328], ["B", 0.406, 0.9924, 0.4941], ["Al", 0.6162, 0.0636, 0.5971], ["O", 0.9593, 0.825, 0.9637], ["B", 0.8214, 0.2464, 0.7146], ["O", 0.6127, 0.323, 0.7689], ["Al", 0.4898, 0.7067, 0.9106], ["O", 0.9747, 0.4771, 0.4613], ["B", 0.2351, 0.3888, 0.7859], ["O", 0.3726, 0.7109, 0.876], ["O", 0.2114, 0.8515, 0.6887], ["O", 0.3856, 0.3865, 0.4356], ["Al", 0.6014, 0.4645, 0.7503], ["O", 0.1783, 0.8853, 0.6181], ["O", 0.2841, 0.2024, 0.6219], ["O", 0.152, 0.9126, 0.7893], ["O", 0.8417, 0.8977, 0.4332], ["O", 0.6637, 0.9011, 0.6038], ["O", 0.9794, 0.0251, 0.9002], ["O", 0.7208, 0.6498, 0.4412], ["O", 0.6056, 0.7379, 0.6461], ["O", 0.9211, 0.0143, 0.798], ["O", 0.9992, 0.4992, 0.7125], ["O", 0.7693, 0.4634, 0.952], ["O", 0.2112, 0.7604, 0.5215], ["Al", 0.0519, 0.7823, 0.5148], ["O", 0.1414, 0.676, 0.7585], ["O", 0.7533, 0.2474, 0.476], ["O", 0.308, 0.0135, 0.6554], ["Al", 0.8985, 0.8947, 0.9211], ["O", 0.4849, 0.7834, 0.9561], ["O", 0.6495, 0.4787, 0.6269], ["Al", 0.7027, 0.7317, 0.6876], ["O", 0.3795, 0.6694, 0.5122], ["O", 0.6176, 0.7254, 0.4975], ["Al", 0.9299, 0.1779, 0.7877], ["O", 0.15, 0.1503, 0.5351], ["O", 0.776, 0.5904, 0.6728], ["O", 0.3674, 0.7259, 0.7411], ["O", 0.46, 0.4049, 0.6045], ["O", 0.6385, 0.6342, 0.9918], ["Al", 0.6807, 0.7804, 0.7711], ["O", 0.01, 0.0433, 0.4671], ["O", 0.0633, 0.1253, 0.7545], ["O", 0.5196, 0.5556, 0.923], ["O", 0.8977, 0.2083, 0.8395], ["O", 0.3304, 0.2637, 0.5415], ["Al", 0.4202, 0.4248, 0.9308], ["O", 0.8129, 0.7553, 0.7339]]}, "structure_after_r2scan": {"lattice_angstrom": [[11.106, 0.0, 0.0], [0.0, 11.106, 0.0], [0.0, 0.0, 33.059]], "sites_fractional": [["Si", 0.9866, 0.9055, 0.4395], ["Ge", 0.2641, 0.2757, 0.4347], ["Si", 0.031, 0.5138, 0.4188], ["Ge", 0.2297, 0.7238, 0.412], ["Si", 0.5097, 0.0214, 0.4172], ["Ge", 0.7337, 0.2214, 0.4254], ["Si", 0.4884, 0.4827, 0.4225], ["Ge", 0.7667, 0.7649, 0.4101], ["Si", 0.1321, 0.3681, 0.38], ["Ge", 0.3656, 0.1397, 0.3818], ["Si", 0.1101, 0.8783, 0.3791], ["Ge", 0.3856, 0.6161, 0.3758], ["Si", 0.6253, 0.3721, 0.3803], ["Ge", 0.8819, 0.1254, 0.3787], ["Si", 0.6103, 0.874, 0.3768], ["Ge", 0.8922, 0.6226, 0.3757], ["Si", 0.0068, 0.2522, 0.3371], ["Ge", 0.2471, 0.0042, 0.3386], ["Si", 0.0048, 0.7516, 0.3341], ["Ge", 0.2452, 0.496, 0.3359], ["Si", 0.5019, 0.2473, 0.3376], ["Ge", 0.7465, 0.0008, 0.3375], ["Si", 0.5007, 0.7474, 0.3345], ["Ge", 0.7493, 0.4992, 0.3375], ["Si", 0.1223, 0.125, 0.294], ["Ge", 0.3778, 0.375, 0.294], ["Si", 0.1223, 0.625, 0.294], ["Ge", 0.3778, 0.875, 0.294], ["Si", 0.6223, 0.125, 0.294], ["Ge", 0.8778, 0.375, 0.294], ["Si", 0.6223, 0.625, 0.294], ["Ge", 0.8778, 0.875, 0.294], ["Si", 0.0027, 0.0, 0.252], ["Ge", 0.2472, 0.25, 0.252], ["Si", 0.0027, 0.5, 0.252], ["Ge", 0.2472, 0.75, 0.252], ["Si", 0.5027, 0.0, 0.252], ["Ge", 0.7472, 0.25, 0.252], ["Si", 0.5027, 0.5, 0.252], ["Ge", 0.7472, 0.75, 0.252], ["Si", 0.1223, 0.375, 0.21], ["Ge", 0.3778, 0.125, 0.21], ["Si", 0.1223, 0.875, 0.21], ["Ge", 0.3778, 0.625, 0.21], ["Si", 0.6223, 0.375, 0.21], ["Ge", 0.8778, 0.125, 0.21], ["Si", 0.6223, 0.875, 0.21], ["Ge", 0.8778, 0.625, 0.21], ["Si", 0.0027, 0.25, 0.168], ["Ge", 0.2472, 0.0, 0.168], ["Si", 0.0027, 0.75, 0.168], ["Ge", 0.2472, 0.5, 0.168], ["Si", 0.5027, 0.25, 0.168], ["Ge", 0.7472, 0.0, 0.168], ["Si", 0.5027, 0.75, 0.168], ["Ge", 0.7472, 0.5, 0.168], ["Si", 0.1223, 0.125, 0.126], ["Ge", 0.3778, 0.375, 0.126], ["Si", 0.1223, 0.625, 0.126], ["Ge", 0.3778, 0.875, 0.126], ["Si", 0.6223, 0.125, 0.126], ["Ge", 0.8778, 0.375, 0.126], ["Si", 0.6223, 0.625, 0.126], ["Ge", 0.8778, 0.875, 0.126], ["Si", 0.0008, 0.9958, 0.0856], ["Ge", 0.2514, 0.2492, 0.083], ["Si", 0.0006, 0.5029, 0.0848], ["Ge", 0.2485, 0.7543, 0.0832], ["Si", 0.499, 1.0, 0.0818], ["Ge", 0.7482, 0.2479, 0.0851], ["Si", 0.4994, 0.5015, 0.0845], ["Ge", 0.7478, 0.7532, 0.0817], ["Si", 0.1237, 0.3814, 0.0445], ["Ge", 0.373, 0.1203, 0.0375], ["Si", 0.1184, 0.8796, 0.0418], ["Ge", 0.3843, 0.6328, 0.0412], ["Si", 0.6185, 0.3705, 0.045], ["Ge", 0.874, 0.115, 0.045], ["Si", 0.6228, 0.8808, 0.0377], ["Ge", 0.8848, 0.6284, 0.0403], ["Si", 0.0091, 0.2382, 0.0111], ["Ge", 0.2048, 0.0278, 0.9949], ["Si", 0.0199, 0.7439, 0.9992], ["Ge", 0.2253, 0.5341, 0.0034], ["Si", 0.5171, 0.237, 0.0021], ["Ge", 0.728, 0.0319, 0.9933], ["Si", 0.5293, 0.7313, 0.9986], ["Ge", 0.7313, 0.5111, 0.0051], ["O", 0.8955, 0.1216, 0.5375], ["O", 0.773, 0.2981, 0.5581], ["O", 0.1422, 0.6026, 0.4324], ["O", 0.9736, 0.3056, 0.773], ["O", 0.034, 0.44, 0.9333], ["B", 0.9178, 0.2792, 0.8654], ["O", 0.2054, 0.9806, 0.9444], ["O", 0.9514, 0.8804, 0.7219], ["O", 0.7279, 0.5307, 0.8757], ["O", 0.1036, 0.1542, 0.9859], ["B", 0.7906, 0.5699, 0.7899], ["O", 0.196, 0.3522, 0.7465], ["O", 0.1707, 0.3777, 0.6035], ["B", 0.7179, 0.4082, 0.5446], ["Al", 0.7392, 0.6801, 0.8647], ["O", 0.7379, 0.5059, 0.7576], ["O", 0.9348, 0.9785, 0.6254], ["O", 0.4661, 0.9796, 0.4625], ["O", 0.9026, 0.5497, 0.8017], ["B", 0.2155, 0.8922, 0.6541], ["O", 0.157, 0.8898, 0.8669], ["Al", 0.0197, 0.0356, 0.5197], ["O", 0.9904, 0.3694, 0.8549], ["O", 0.6195, 0.1485, 0.9815], ["Al", 0.8158, 0.0977, 0.8937], ["Al", 0.4908, 0.7397, 0.5329], ["O", 0.4414, 0.3161, 0.9705], ["O", 0.0111, 0.7849, 0.4656], ["O", 0.4768, 0.5451, 0.777], ["B", 0.253, 0.1428, 0.5293], ["B", 0.1436, 0.8957, 0.8297], ["B", 0.8504, 0.823, 0.7131], ["O", 0.7677, 0.3325, 0.7021], ["Al", 0.0105, 0.9544, 0.7621], ["B", 0.3074, 0.7719, 0.4958], ["O", 0.8361, 0.7789, 0.8864], ["B", 0.7883, 0.9583, 0.8157], ["O", 0.2279, 0.5631, 0.6918], ["O", 0.553, 0.5593, 0.4583], ["O", 0.6228, 0.1078, 0.4246], ["O", 0.2891, 0.7956, 0.4564], ["B", 0.7226, 0.5322, 0.634], ["O", 0.6514, 0.1588, 0.8871], ["B", 0.6522, 0.2017, 0.7749], ["B", 0.3421, 0.0775, 0.6304], ["Al", 0.3161, 0.3136, 0.588], ["B", 0.5711, 0.7723, 0.6126], ["O", 0.2932, 0.3653, 0.8951], ["Al", 0.7908, 0.8999, 0.6274], ["O", 0.1243, 0.6494, 0.9854], ["O", 0.5031, 0.935, 0.8544], ["O", 0.0166, 0.8882, 0.545], ["Al", 0.9319, 0.259, 0.5622], ["O", 0.7724, 0.1817, 0.755], ["Al", 0.8988, 0.3761, 0.9416], ["O", 0.1886, 0.1366, 0.8718], ["O", 0.4546, 0.0706, 0.6151], ["O", 0.9964, 0.6138, 0.5322], ["O", 0.8964, 0.7671, 0.6074], ["O", 0.782, 0.8402, 0.6773], ["O", 0.8737, 0.2579, 0.9042], ["O", 0.9018, 0.2997, 0.986], ["O", 0.1051, 0.2924, 0.6836], ["Al", 0.6454, 0.4711, 0.9134], ["O", 0.5863, 0.7447, 0.8739], ["O", 0.6328, 0.0793, 0.5481], ["O", 0.7512, 0.9969, 0.853], ["B", 0.5572, 0.4207, 0.5965], ["O", 0.2273, 0.5396, 0.5538], ["B", 0.1676, 0.6042, 0.7906], ["Al", 0.299, 0.2394, 0.862], ["B", 0.6357, 0.6441, 0.4721], ["O", 0.731, 0.0651, 0.6279], ["O", 0.603, 0.4282, 0.5579], ["Al", 0.1237, 0.2552, 0.6322], ["Al", 0.0864, 0.4972, 0.5738], ["O", 0.2737, 0.3054, 0.8128], ["O", 0.1712, 0.5823, 0.8777], ["O", 0.3894, 0.8609, 0.5155], ["O", 0.5261, 0.4856, 0.7045], ["Al", 0.9259, 0.4911, 0.5079], ["O", 0.7167, 0.8928, 0.7923], ["Al", 0.1286, 0.4509, 0.7016], ["Al", 0.1709, 0.4656, 0.9135], ["O", 0.0059, 0.5795, 0.6108], ["O", 0.2572, 0.6563, 0.8164], ["O", 0.6198, 0.1168, 0.8004], ["B", 0.2618, 0.6301, 0.532], ["Al", 0.4594, 0.6127, 0.721], ["Al", 0.8747, 0.1192, 0.6404], ["O", 0.7916, 0.5805, 0.6042], ["B", 0.2598, 0.6433, 0.8619], ["O", 0.146, 0.4807, 0.8], ["O", 0.5512, 0.3448, 0.9026], ["O", 0.4923, 0.7383, 0.5842], ["O", 0.4565, 0.185, 0.8656], ["Al", 0.2089, 0.701, 0.7161], ["O", 0.5768, 0.7225, 0.7285], ["Al", 0.9914, 0.4272, 0.807], ["B", 0.5329, 0.8231, 0.8456], ["O", 0.8745, 0.1505, 0.6923], ["Al", 0.1277, 0.0231, 0.901], ["O", 0.7741, 0.4802, 0.5188], ["O", 0.7233, 0.6583, 0.8085], ["Al", 0.828, 0.4736, 0.7114], ["B", 0.9017, 0.6403, 0.6072], ["Al", 0.7401, 0.1643, 0.5248], ["Al", 0.0211, 0.8714, 0.5988], ["Al", 0.5896, 0.062, 0.8481], ["B", 0.5526, 0.2334, 0.8869], ["Al", 0.4025, 0.6752, 0.792], ["O", 0.9742, 0.2201, 0.6137], ["O", 0.9994, 0.3896, 0.5447], ["O", 0.5137, 0.7764, 0.8064], ["O", 0.2782, 0.4972, 0.9532], ["O", 0.3088, 0.0559, 0.5053], ["O", 0.7771, 0.9995, 0.9403], ["Al", 0.0756, 0.2466, 0.7346], ["B", 0.3898, 0.9746, 0.4938], ["Al", 0.5995, 0.0393, 0.5968], ["O", 0.9536, 0.8129, 0.9629], ["B", 0.8022, 0.224, 0.7142], ["O", 0.5899, 0.2997, 0.7664], ["Al", 0.4744, 0.6946, 0.9117], ["O", 0.9654, 0.4636, 0.4587], ["B", 0.2185, 0.3735, 0.787], ["O", 0.3588, 0.6962, 0.8758], ["O", 0.1949, 0.8314, 0.6892], ["O", 0.3857, 0.394, 0.4383], ["Al", 0.5798, 0.4446, 0.7515], ["O", 0.1614, 0.8622, 0.6185], ["O", 0.2696, 0.183, 0.6236], ["O", 0.1292, 0.8959, 0.7916], ["O", 0.8446, 0.8987, 0.4276], ["O", 0.6444, 0.8757, 0.6047], ["O", 0.9643, 0.011, 0.8998], ["O", 0.7395, 0.6644, 0.4512], ["O", 0.5856, 0.7152, 0.6481], ["O", 0.8989, 0.998, 0.7989], ["O", 0.981, 0.4817, 0.7127], ["O", 0.7561, 0.4525, 0.952], ["O", 0.1999, 0.7377, 0.5217], ["Al", 0.0396, 0.7536, 0.5147], ["O", 0.1211, 0.6608, 0.7599], ["O", 0.7487, 0.2321, 0.478], ["O", 0.2925, 0.991, 0.6549], ["Al", 0.8857, 0.8811, 0.922], ["O", 0.4738, 0.7758, 0.9558], ["O", 0.6318, 0.4549, 0.6286], ["Al", 0.6844, 0.7092, 0.6891], ["O", 0.3698, 0.6512, 0.5118], ["O", 0.6138, 0.7121, 0.5052], ["Al", 0.9094, 0.1612, 0.7884], ["O", 0.1339, 0.1256, 0.5394], ["O", 0.7575, 0.5683, 0.6743], ["O", 0.3483, 0.7066, 0.7424], ["O", 0.4449, 0.3829, 0.6038], ["O", 0.6347, 0.6323, 0.9885], ["Al", 0.6602, 0.763, 0.7727], ["O", 0.0167, 0.0193, 0.468], ["O", 0.0422, 0.1064, 0.7547], ["O", 0.5046, 0.5436, 0.9233], ["O", 0.8751, 0.1933, 0.8394], ["O", 0.3169, 0.237, 0.543], ["Al", 0.4062, 0.4131, 0.9315], ["O", 0.794, 0.7346, 0.7351]]}, "definitions": "The barrier for holes is the channel's valence edge less the insulator's, and that for electrons is the insulator's conduction edge less the channel's. By our own rule, the glass's valence edge passes over one filled level for every 20 anions, which in oxides usually puts it 0.2 to 0.7 eV under the highest, and with nitrogen can put it further. Its conduction edge passes over up to as many empty levels that are spread over fewer than ten atoms.", "run_times": ["r²SCAN and HSE06 on the channel's crystal in our DFT code (8 atoms): 40 s on 16 vCPUs (AMD EPYC).", "melt, quench and vibrations of the glass with PET-MAD, 6 runs (125 atoms): 1,230 to 2,895 s each on 4 vCPUs (AMD EPYC, Intel Xeon).", "r²SCAN relaxation of the glass in our DFT code, 6 runs (125 atoms): 151 to 278 s each on 16 vCPUs (AMD EPYC).", "levels of the glass in our DFT code, once with HSE06 and twice with dielectric-dependent PBE0, 6 runs (125 atoms): 172 to 465 s each on 16 vCPUs (AMD EPYC, Intel Xeon).", "melt and quench of the insulator on the channel with PET-MAD, 10 runs (254 atoms): 1,267 to 2,051 s each on 16 vCPUs (AMD EPYC).", "r²SCAN relaxation of the stack in our DFT code, 10 runs (254 atoms): 159 to 677 s each on 16 vCPUs (AMD EPYC, Intel Xeon)."]}